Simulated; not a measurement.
{"formula": "Tb(HSeO3)(SeO3)·2H2O", "space_group": "P2_12_12_1", "property": "relaxed structure and formation energy", "method": {"name": "r²SCAN+rVV10", "program": "our DFT code", "known_error": "On layered crystals in our tests, it missed measured formation enthalpies by 0.08 eV per atom and volumes by 1.9% on average. Its competing phases and elements may have used any of our builds. Put on one zero, their energies agreed within 0.13 meV per atom in nine of ten, but about one magnetic run in fifty ended in another state."}, "notes": ["DFT took every step of the relaxation. No distortion of lower symmetry was looked for, except any that an order of spins or orbitals brings, so the crystal may be unstable against one.", "The hull is built from a list of measured and predicted phases of these elements, in the same method. Most of those were relaxed by a learned potential and then loosely by DFT, which in a few left the potential's cell as it was.", "The formation energy leaves out zero-point energy, which matters with so much hydrogen.", "A label such as H1 counts that element's sites, in the structure's order.", "Tb is calculated as trivalent, with its 4f electrons held in the core, so their moment and levels are left out. Its PAW file is pslibrary's, regenerated with an added f projector that was set by agreement with VASP.", "Holding 4f in the core leaves false steps in formation energy from one lanthanide to the next. In our tests against measurement, and relative to La₂O₃, the sesquioxides in plain r²SCAN are bound too weakly by 0.4 eV for each Pr, 0.25 for Nd and 0.1 for Sm, and too strongly by up to 0.1 for Tb to Er and 0.2 for Tm. Gd's and Lu's, with 4f in the valence, are 0.15 and 0.2 too weak on that scale. The steps are smaller in alloys. The energy above the hull mostly cancels these steps. A frozen 4f shell overstates the lanthanides' contraction. In our r²SCAN tests against measured cells, insulators' volumes were typically 2% too large with Pr or Nd and 1 to 2% too small with Dy to Tm, against 0.5% too large with Y, La or Lu. Tb's filled 4f level can really lie above the anions' bands, and narrow the gap greatly. Tb₂O₃'s measured optical gap is 3.8 eV (quoted by Gillen et al., arXiv:1208.0503), while in our test HSE06 gave 5.1 with Tb's 4f shell frozen.", "The gap in r²SCAN+rVV10 is usually too narrow, unless a real 4f level lies inside it."], "structure": {"cell": {"a": 6.574, "b": 6.891, "c": 15.917}, "sites": [["Tb", "4a", 0.1234, 0.1175, 0.2839], ["H", "4a", 0.0237, 0.4265, 0.4022], ["H", "4a", -0.1897, 0.6686, 0.549], ["H", "4a", 0.046, 0.2524, 0.604], ["H", "4a", 0.1042, 0.2585, 0.4633], ["H", "4a", 0.1806, 0.0754, 0.5835], ["Se", "4a", 0.1303, 0.3238, 0.0754], ["Se", "4a", 0.153, 0.3778, 0.7731], ["O", "4a", 0.0315, 0.8885, 0.8006], ["O", "4a", 0.1039, 0.9067, 0.4011], ["O", "4a", 0.0617, 0.2083, 0.9804], ["O", "4a", 0.1076, 0.3098, 0.4049], ["O", "4a", 0.0858, 0.1666, 0.5582], ["O", "4a", 0.1462, 0.1206, 0.1358], ["O", "4a", 0.1922, 0.7989, 0.2339], ["O", "4a", 0.187, 0.4397, 0.2408]], "relaxed_in": "r²SCAN+rVV10", "before_relaxation": {"source": "a calculated one from the Materials Project", "space_group": "P2_12_12_1", "cell": {"a": 6.744, "b": 7.112, "c": 17.146}, "sites": [["Tb", "4a", 0.1283, 0.1148, 0.2836], ["H", "4a", 0.0309, 0.4221, 0.3934], ["H", "4a", 0.0561, 0.7148, 0.5048], ["H", "4a", 0.0771, 0.2523, 0.6009], ["H", "4a", 0.1172, 0.2665, 0.4528], ["H", "4a", 0.1996, 0.0843, 0.5694], ["Se", "4a", 0.1401, 0.3198, 0.0934], ["Se", "4a", 0.1594, 0.381, 0.771], ["O", "4a", 0.0283, 0.883, 0.7967], ["O", "4a", 0.0809, 0.9227, 0.3908], ["O", "4a", 0.0891, 0.2211, 0.9973], ["O", "4a", 0.1178, 0.3108, 0.3977], ["O", "4a", 0.1198, 0.1919, 0.5524], ["O", "4a", 0.1345, 0.1116, 0.1449], ["O", "4a", 0.1833, 0.7923, 0.2361], ["O", "4a", 0.1851, 0.4366, 0.2396]]}}, "values": {"formation_energy_eV_per_atom": -1.506, "energy_above_hull_meV_per_atom": 0, "band_gap_eV": 5.06, "gap_is_direct": false, "least_direct_gap_eV": 5.17, "density_g_per_cm3": 4.14, "volume_Å3_per_atom": 11.27, "magnetic_order_without_4f_moments": "none", "dimensions_of_bonding": 2, "is_polar": false, "nearest_neighbours_Å": {"H–O": 0.97, "Se–O": 1.68, "Tb–O": 2.28}, "neighbours": {"Tb": "8 O at 2.28 to 2.44 Å", "H1, H3 and H5": "1 O at 0.97 to 0.98 Å, facing 1 O at 1.84 to 1.95 Å (O–H···O 163 to 176°)", "H2 and H4": "1 O at 0.99 to 1.00 Å, facing 1 O at 1.64 to 1.66 Å (O–H···O 177°)", "Se1 and Se2": "3 O at 1.68 to 1.77 Å [SeO₃ trigonal pyramid]", "O1 and O6": "1 Se at 1.69 to 1.70 Å and 1 Tb at 2.28 to 2.36 Å", "O2": "1 H at 1.66 Å (bonded to another atom), 1 Se at 1.68 Å and 1 Tb at 2.37 Å", "O3": "1 H at 1.00 Å and 1 Se at 1.77 Å", "O4": "2 H at 0.98 and 0.99 Å (109° apart) and 1 Tb at 2.34 Å", "O5": "2 H at 0.97 Å (105° apart)", "O7 and O8": "1 Se at 1.71 to 1.72 Å and 2 Tb at 2.36 to 2.44 Å"}, "shortest_distances_of_other_pairs_Å": {"Tb–Tb": 3.96}, "lowest_mixture_of_other_formulas": [{"formula": "Tb2(SeO3)3", "space_group": "P-1", "share_of_atoms": 0.438, "formation_energy_eV_per_atom": -2.094, "structure_is_by_analogy": true}, {"formula": "H2O", "space_group": "R-3", "share_of_atoms": 0.375, "formation_energy_eV_per_atom": -1.067, "structure_is_from": "the Materials Project"}, {"formula": "H2SeO3", "space_group": "P2_12_12_1", "share_of_atoms": 0.188, "formation_energy_eV_per_atom": -0.918, "structure_is_from": "the Materials Project"}], "energy_above_that_mixture_meV_per_atom": -18}, "notes_on_the_results": {"notes": ["Through its 8 O, Tb shares edges with 2 Tb and 1 Se, and corners with 5 Se. Through its 3 O, Se1 shares corners with 2 Tb. Through its 3 O, Se2 shares an edge with 1 Tb, and corners with 3 Tb.", "The strongest bonds, judged by their lengths, form layers and separate H₂O groups, and the shortest contact between those is H–O at 1.64 Å. Between atoms other than H it is O–O at 2.64 Å.", "Started from a learned potential's guess instead, DFT ends with 64 of the 64 atoms over 0.15 Å from the places that are given, by up to 2.02 Å for H. That is 1036 meV higher for all 64 atoms together, or 16 meV per atom.", "The formation energy is relative to hcp Tb (taken without spin, though weak 5d moments would lower that metal by about 20 meV per atom in r²SCAN with 4f frozen), H₂ molecules, trigonal Se and O₂ molecules.", "No moments survive from a start with parallel spins.", "The band gap is indirect, from the zone-boundary point k = (0, 0, 0.5) to a point near k = (0, 0.42, 0). The least direct gap lies at Γ. Here k is in the reciprocal axes of the conventional cell."]}, "run_times": {"relaxation_and_ground_state": ["The learned potential PET-OMat, first guess at the structure, which DFT may not use (64 atoms): 34 s on 4 vCPUs (AMD EPYC).", "Our DFT code, r²SCAN+rVV10 single point, 2 runs (64 atoms, spin-polarised): 28 s (12 k-points) and 35 s (18 k-points) on 16 vCPUs (AMD EPYC).", "Our DFT code, r²SCAN+rVV10 relaxation, 6 runs (64 atoms): from 20 s (8 k-points, 6 steps) to 84 s (18 k-points, 16 steps) on 16 vCPUs (AMD EPYC), summing to 4.8 min.", "Our DFT code, r²SCAN+rVV10 single point with band energies, 3 runs (64 atoms, 18 k-points): from 22 s (bands at 7 k-points) to 42 s (bands at 29 k-points) on 16 vCPUs (AMD EPYC), summing to 1.8 min.", "Together these used 2.1 vCPU-hours."]}}